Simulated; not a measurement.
{"formula": "MgCoGe2O6", "space_group": "P2_1/c", "property": "relaxed structure and formation energy", "method": {"name": "r²SCAN+U (U = 2.3 eV on Co)", "program": "dft", "known_error": "On oxides and halides with a U in our tests, it missed measured formation enthalpies by 0.03 eV per atom and volumes by 1% on average. Its competing phases and elements may have used any of our builds. Put on one zero, their energies agreed within 0.13 meV per atom in nine of ten, but about one magnetic run in fifty ended in another state."}, "notes": ["A learned potential took the relaxation's first steps, and DFT finished it. No distortion of lower symmetry was looked for, except any that an order of spins or orbitals brings, so the crystal may be unstable against one.", "The hull is built from a list of measured and predicted phases of these elements, in the same method. Most of those were relaxed by a learned potential and then loosely by DFT, which in a few left the potential's cell as it was.", "The energies of the metals with a U, and of O₂, F₂ and Cl₂, each have a shift that is fitted to measured formation enthalpies.", "A label such as Ge1 counts that element's sites, in the structure's order.", "The formation energy is relative to hcp Mg, Co's fitted energy, diamond Ge and O₂'s fitted energy.", "The relaxed crystal is itself among the listed phases, one from the Materials Project.", "In our tests on oxides, the gap in r²SCAN with a U missed measured ones by 0.5 eV on average, and was about as often too wide as too narrow.", "r²SCAN+U can choose the wrong magnetic order, or give one to a crystal that really has none."], "caution": "Some of these results are doubtful; see the notes after them.", "values": {"formation_energy_eV_per_atom": -2.046, "energy_above_hull_meV_per_atom": 17, "band_gap_eV": 2.52, "gap_is_direct": false, "least_direct_gap_eV": 2.56, "density_g_per_cm3": 4.73, "volume_Å3_per_atom": 11.39, "magnetic_order": "antiferromagnetic", "kind_of_order_is_decided_in_this_method": true, "net_moment_μB_per_formula_unit": 0.0, "dimensions_of_bonding": 3, "is_polar": false, "nearest_neighbours_Å": {"Ge–O": 1.71, "Mg–O": 2.01, "Co–O": 2.04}, "neighbours": {"Mg": "6 O at 2.01 to 2.25 Å [MgO₆ octahedron, uneven bonds, angles 75 to 105°]", "Co": "6 O at 2.04 to 2.17 Å [CoO₆ octahedron, angles 81 to 99°]", "Ge1 and Ge2": "4 O at 1.71 to 1.81 Å [GeO₄ tetrahedron, angles 96 to 118°]", "O1 and O6": "2 Ge at 1.77 to 1.81 Å (119 to 125° apart) and 1 Mg at 2.24 to 2.25 Å", "O2 and O4": "1 Ge at 1.74 to 1.75 Å, 1 Mg at 2.06 to 2.09 Å and 2 Co at 2.08 to 2.17 Å", "O3 and O5": "1 Ge at 1.71 Å, 1 Mg at 2.01 to 2.05 Å and 1 Co at 2.04 to 2.06 Å"}, "shortest_distances_of_other_pairs_Å": {"Mg–Ge": 2.87, "Mg–Co": 3.04, "Ge–Ge": 3.12, "Co–Co": 3.17, "Co–Ge": 3.33}, "lowest_mixture_of_other_formulas": [{"formula": "MgGeO3", "space_group": "C2/c", "share_of_atoms": 0.5, "formation_energy_eV_per_atom": -2.44, "structure_is_from": "the Materials Project"}, {"formula": "Co2GeO4", "space_group": "Fd-3m", "share_of_atoms": 0.35, "formation_energy_eV_per_atom": -1.586, "structure_is_from": "the Materials Project"}, {"formula": "GeO2", "space_group": "P4_2/mnm", "share_of_atoms": 0.15, "formation_energy_eV_per_atom": -1.917, "structure_is_from": "the Materials Project"}], "energy_above_that_mixture_meV_per_atom": 17}, "structure": {"cell": {"a": 9.747, "b": 8.964, "c": 5.368, "beta": 103.83}, "sites": [["Mg", "4e", 0.2427, 0.009, 0.4453], ["Co", "4e", 0.2458, 0.656, 0.4525], ["Ge", "4e", 0.0576, 0.1612, 0.8339], ["Ge", "4e", 0.4576, 0.1566, 0.2536], ["O", "4e", 0.1126, 0.1775, 0.1789], ["O", "4e", 0.1267, 0.6611, 0.7391], ["O", "4e", 0.1395, 0.0135, 0.7278], ["O", "4e", 0.3591, 0.6595, 0.1699], ["O", "4e", 0.3737, 0.5125, 0.6996], ["O", "4e", 0.3852, 0.2078, 0.519]], "relaxed_in": "r²SCAN+U (U = 2.3 eV on Co)", "before_relaxation": {"source": "a calculated one from the Materials Project", "space_group": "P2_1/c", "cell": {"a": 9.861, "b": 9.06, "c": 5.447, "beta": 103.41}, "sites": [["Mg", "4e", 0.245, 0.0087, 0.4409], ["Co", "4e", 0.2444, 0.6539, 0.4493], ["Ge", "4e", 0.0558, 0.1611, 0.8254], ["Ge", "4e", 0.459, 0.156, 0.2375], ["O", "4e", 0.1111, 0.1782, 0.1687], ["O", "4e", 0.129, 0.6612, 0.7398], ["O", "4e", 0.1406, 0.0138, 0.7227], ["O", "4e", 0.3576, 0.658, 0.1718], ["O", "4e", 0.3735, 0.5129, 0.6917], ["O", "4e", 0.3865, 0.2113, 0.5008]]}}, "notes_on_the_results": {"notes": ["Through its 6 O, Mg shares edges with 3 Co and 1 Ge, and corners with 6 Ge. Through its 6 O, Co shares edges with 3 Mg and 2 Co, and corners with 6 Ge. Through its 4 O, Ge1 shares corners with 4 Mg, 3 Co and 2 Ge (Ge–O–Ge 119°). Through its 4 O, Ge2 shares an edge with 1 Mg, and corners with 2 Mg, 3 Co and 2 Ge (Ge–O–Ge 125°).", "Another structure of this formula, one from the Materials Project in space group C2/c, lies 9 meV per atom below the crystal. That structure has a formation energy of −2.054 eV per atom and 11.0 Å³ per atom, and is listed with 20 atoms in its primitive cell. On its own mesh of k-points, that structure's gap is 2.4 eV in r²SCAN+U (a full calculation may find another magnetic order, and a gap that differs by about 1 eV).", "Occupations of the d shells' natural orbitals, out of 1 for each spin, with U = 2.3 eV on Co: Co, majority 1.00 × 3, 0.99 × 2 and minority 0.99 × 2, 0.11 × 2, 0.04.", "The electrons with a U may settle in several states, and this is the lowest that a search found in this cell.", "The band gap is indirect, from the zone-boundary point k = (0.5, 0.5, 0) to Γ. The least direct gap lies at Γ. Here k is in the reciprocal axes of the conventional cell."]}, "run_times": {"relaxation_and_ground_state": ["The learned potential PET-OMat, first guess at the structure, which DFT may not use (40 atoms): 9 s on 4 vCPUs (AMD EPYC).", "r²SCAN+U single point, 22 runs (spin-polarised): from 11 s (40 atoms, 16 k-points, light settings) to 2.4 min (40 atoms, 84 k-points) on 16 vCPUs, summing to 14 min.", "r²SCAN+U single point (40 atoms, 24 k-points, light settings): 42 s on 4 vCPUs (Intel Xeon).", "r²SCAN+U search for the lowest filling of the orbitals, 2 runs (40 atoms, 6 k-points, spin-polarised, light settings): 1.8 to 66 min each on 4 vCPUs (Intel Xeon).", "r²SCAN+U relaxation (40 atoms, 24 k-points, spin-polarised, 5 steps): 25 s on 16 vCPUs (AMD EPYC).", "r²SCAN+U single point with band energies, 3 runs (40 atoms, 84 k-points, spin-polarised): from 1.8 min (bands at 81 k-points) to 3.9 min (bands at 20 k-points) on 16 vCPUs, summing to 8.2 min.", "Together these used 10 vCPU-hours."]}}